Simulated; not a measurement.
{"formula": "Ti2VSn", "space_group": "Ama2", "property": "orbital make-up of the electronic states", "method": {"name": "r²SCAN, with Löwdin's projections of the states", "program": "our DFT code", "known_error": "In our tests on 61 crystals, our DFT code and VASP agreed within 0.05 eV on a centre and 1 point on a share nine times in ten, but another choice of orbitals often changes a share by 10 to 60% of itself, and typically moves a centre by 0.1 eV, or by 0.3 for an early metal's d and 0.7 for a metal's p."}, "notes": ["Our DFT code projects the states on free atoms' orbitals, made orthogonal by Löwdin's method, and our own script averages over energy, so counts and shares are approximate.", "A shell's centre is the mean energy of the middle 80% of its filled states, over all its element's atoms, and its marks are the means around their 10% and 90% points. Its count includes its share of the bonds, so a formally empty shell has one too.", "Energies are from the Fermi level, and states are counted down to −17 eV. A shell may have gaps between its marks, so its centre is a mean and needn't be a level. Weight in a distant band can pull a mark far out, and the centre too.", "Densities of states are of both spins, and are converged to about 5%, except beside narrow peaks and in dips. Those at the Fermi level are averaged over about 0.1 eV, so beside a steep edge they take in its tail.", "The rest of the states lies in shells that aren't named, such as most elements' outer s, or in no orbital, as between the atoms. Most metals' empty p shells aren't projected on, so their neighbours' counts and shares take in part of that weight.", "These states are calculated without spin–orbit coupling, which would split Sn 5p.", "The remaining notes are on the crystal's structure and ground state.", "r²SCAN can give a metal moments that are too large, or that the real one lacks, and can choose the wrong order."], "structure": {"cell": {"a": 5.074, "b": 7.387, "c": 7.401}, "sites": [["Ti", "4a", 0, 0, 0], ["Ti", "4b", 0.25, 0.1235, 0.3745], ["V", "4b", 0.25, 0.3785, 0.1166], ["Sn", "4b", 0.25, 0.2466, 0.7479]], "relaxed_in": "r²SCAN", "starting_structure": "a calculated one from the Open Quantum Materials Database"}, "values": {"filled_shells": {"Ti 3d": {"electrons_per_atom": 3.0, "centre_eV": -1.39, "lower_mark_eV": -3.6, "upper_mark_eV": -0.3}, "V 3d": {"electrons_per_atom": 3.9, "centre_eV": -1.56, "lower_mark_eV": -3.2, "upper_mark_eV": -0.5}, "Sn 5s": {"electrons_per_atom": 1.3, "centre_eV": -8.46, "lower_mark_eV": -9.2, "upper_mark_eV": -6.2}, "Sn 5p": {"electrons_per_atom": 3.3, "centre_eV": -3.24, "lower_mark_eV": -4.8, "upper_mark_eV": -1.5}}, "states_at_the_fermi_level_per_eV_per_atom": 0.74, "mean_states_per_eV_per_atom_in_ranges_from_the_fermi_level": {"−1.5 to 0 eV": 1.01, "−0.3 to 0 eV": 0.84, "0 to 0.3 eV": 0.86, "0 to 1.5 eV": 0.92}, "shares_at_the_fermi_level_percent": {"Ti 3d": 64, "V 3d": 24, "Sn 5p": 4, "the rest": 8}, "states_at_the_fermi_level_per_eV_per_atom_of_its_element": {"Ti 3d": 0.95, "V 3d": 0.7, "Sn 5s": 0.01, "Sn 5p": 0.12}}, "ground_state": {"method": "r²SCAN", "program": "our DFT code", "energy_above_hull_meV_per_atom": 66, "magnetic_order": "antiferromagnetic"}, "notes_on_the_results": {"notes": ["Within 1.5 eV of the Fermi level the density of states, per eV and atom and averaged over about 0.1 eV, is highest (1.54) at the lower end of that range. Within 1.5 eV of the Fermi level it is lowest (0.66) at −0.65 eV."]}, "run_times": {"this_property": ["Our DFT code, r²SCAN single point with density of states (16 atoms, 175 k-points, 1,053-point k-mesh for the density of states, spin-polarised): 2.3 min on 16 vCPUs (Intel Xeon)."]}}